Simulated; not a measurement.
{"formula": "Sc2Te1.875S1.125", "space_group": "Fddd", "property": "random alloy", "of": {"alloy": "Sc2(Te1-xSx)3", "x": 0.375}, "method": {"name": "r²SCAN+rVV10 on a special quasirandom cell of 80 atoms, at 0 K and without the entropy of mixing; the gap is HSE06's without spin–orbit coupling, self-consistent on one k-point, plus what a dense mesh adds in the end members, and with degenerate band edges averaged", "program": "The DFT code, and icet 4.0 for the arrangement", "known_error": "In our tests on 27 semiconductors to which it gave under 1 eV, HSE06 missed the measured gap by 0.2 eV on average; in 15 alloys, mostly of tetrahedral semiconductors, its bowing was 0.2 eV off on average."}, "notes": ["In so small a cell the nearest of the shared sites are filled in an ordered way, and not at random.", "The distances are means over each shared site's 4 nearest atoms.", "S is spread evenly over 2 kinds of site, though real atoms may prefer one.", "The formation energy is relative to hcp Sc (ferromagnetic in r²SCAN+rVV10, unlike the real metal; the moments lower that metal by about 40 meV per Sc atom), trigonal Te and orthorhombic S₈.", "Coordinates of k are in the reciprocal axes of the conventional cell."], "caution": "Some of these results are doubtful; see the notes after them.", "values": {"band_gap_eV": 0.83, "band_gap_with_spin_orbit_eV": 0.61, "gap_type": null, "valence_top_at": "Γ", "conduction_bottom_at": "Γ", "gaps_to_the_conduction_edge_at_other_points_eV": {"zone-boundary point k = (0, 1, 0)": 0.83}, "bowing_at_this_x_eV": 1.19, "bowing_with_spin_orbit_eV": 1.27, "end_members_gaps_in_this_structure_eV": {"Sc2Te3": 0.6, "Sc2S3": 1.92}, "mixing_energy_meV_per_atom": 46.1, "interaction_parameter_eV_per_shared_site": 0.328, "formation_energy_eV_per_atom": -1.686, "density_g_per_cm3": 4.6, "volume_Å3_per_atom": 26.34, "volume_above_vegards_law_percent": 0.5, "mean_nearest_neighbour_distances_Å": {"Sc–Te": 2.9, "Sc–S": 2.63}}, "structure": {"origin_choice": 2, "cell": {"a": 7.936, "b": 11.213, "c": 23.688}, "sites": [["Sc", "16g", 0.125, 0.125, 0.0424], ["Sc", "16g", 0.125, 0.125, 0.3758], [{"Te": 0.625, "S": 0.375}, "16e", 0.3734, 0.125, 0.125], [{"Te": 0.625, "S": 0.375}, "32h", 0.121, 0.3776, 0.5429]], "relaxed_in": "r²SCAN+rVV10", "starting_structure": "one between the relaxed Sc2Te3 and Sc2S3, both begun in the structure of Sc2Te3, which is a measured one from the Crystallography Open Database"}, "ground_state": {"method": "r²SCAN+rVV10", "program": "dft", "energy_above_hull_meV_per_atom": 46}, "notes_on_the_results": {"notes": ["The direct and indirect gaps are too close to tell which is the smaller.", "The gap with spin–orbit coupling is HSE06's, less the 0.22 eV that the coupling takes from r²SCAN+rVV10's gap in this cell.", "The structure is the supercell's average, in Sc2Te3's symmetry, and the atoms lie up to 0.41 Å from its sites. A learned potential took the relaxation's first steps, and DFT finished it."]}, "run_times": {"this_property": ["r²SCAN+rVV10 single point, 4 runs (20 atoms): from 9 s (25 k-points, spin-polarised, light settings) to 15 s (96 k-points) on 16 vCPUs (AMD EPYC), summing to 48 s.", "r²SCAN+rVV10 single point, 2 runs (20 atoms, 25 k-points): 12 s (light settings) and 15 s on 4 vCPUs (AMD EPYC).", "r²SCAN+rVV10 relaxation (20 atoms, 32 k-points, 5 steps): 15 s on 16 vCPUs (AMD EPYC).", "r²SCAN+rVV10 single point with band energies, 2 runs (20 atoms, 48 k-points): 13 s (bands at 18 k-points) and 22 s (bands at 63 k-points) on 16 vCPUs.", "r²SCAN+rVV10+SOC single point with band energies (20 atoms, 25 k-points, bands at 9 k-points): 26 s on 16 vCPUs (AMD EPYC).", "r²SCAN+rVV10+SOC single point with density of states (20 atoms, 32 k-points, 256-point k-mesh for the density of states): 72 s on 16 vCPUs (AMD EPYC).", "The learned potential PET-MAD, first guess at the structure, which DFT may not use (20 atoms): 10 s on 4 vCPUs (AMD EPYC).", "r²SCAN+rVV10 single point, 3 runs (20 atoms): from 20 s to 38 s (both of those: 32 k-points) on 4 vCPUs (Intel Xeon), summing to 88 s.", "r²SCAN+rVV10 single point (20 atoms, 96 k-points): 16 s on 16 vCPUs (Intel Xeon).", "r²SCAN+rVV10 relaxation, 2 runs (5 steps): 7 s (20 atoms, 24 k-points) and 1.9 min (80 atoms, 2×2×2 k-mesh) on 16 vCPUs.", "r²SCAN+rVV10 single point with band energies, 3 runs: from 4 s (20 atoms, 24 k-points, bands at 18 k-points) to 58 s (80 atoms, 1 k-point, bands at 2 k-points) on 16 vCPUs, summing to 78 s.", "r²SCAN+rVV10 single point with band energies, 3 runs (20 atoms): from 9 s (4 k-points, bands at 2 k-points) to 22 s (24 k-points, bands at 10 k-points) on 4 vCPUs (Intel Xeon), summing to 47 s.", "The learned potential PET-MAD, relaxations of the shaken end members, with the choice of their supercell (80 atoms): 31 s on 4 vCPUs (AMD EPYC).", "HSE06 single point with band energies, 2 runs (20 atoms, bands at 2 k-points): 35 s (32 k-points) and 39 s (48 k-points) on 32 vCPUs (Intel Xeon).", "HSE06 single point with band energies, 2 runs (20 atoms, 4 k-points, bands at 2 k-points): 13 to 89 s each on 16 vCPUs.", "icet and the learned potential PET-MAD, search for a special quasirandom structure, and its relaxation to start DFT from (80 atoms): 40 s on 4 vCPUs (Intel Xeon).", "r²SCAN+rVV10+SOC single point with band energies, 3 runs: from 6 s (20 atoms, 4 k-points, bands at 2 k-points) to 99 s (80 atoms, 1 k-point, bands at 1 k-point) on 16 vCPUs, summing to 2.0 min.", "HSE06 single point with unfolded bands (80 atoms, 1 k-point, bands at 2 k-points): 51 min on 16 vCPUs (Intel Xeon).", "Together these used 17 vCPU-hours.", "Of these, the runs added for a random alloy's supercell (methods run: r²SCAN+rVV10, a learned potential, HSE06, r²SCAN+rVV10+SOC) used 17 vCPU-hours.", "A calculation may also rest on runs that weren't added for it.", "Its runs, timed or not, include those on its pure end members."]}}